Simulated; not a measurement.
{"formula": "WRh5Ir4", "space_group": "P1", "property": "relaxed structure and formation energy", "method": {"name": "r²SCAN", "program": "dft", "known_error": "On alloys and other crystals with few anions or none in our tests, it missed measured formation enthalpies by 0.05 eV per atom and volumes by 1.5% on average. Its competing phases and elements may have used any of our builds. Put on one zero, their energies agreed within 0.13 meV per atom in nine of ten, but about one magnetic run in fifty ended in another state."}, "notes": ["A learned potential took the relaxation's first steps, and DFT finished it. No distortion of lower symmetry was looked for, except any that an order of spins or orbitals brings, so the crystal may be unstable against one.", "The values with spin–orbit coupling rest on a further run, with no atom moved. All the others leave it out.", "The hull is built from a list of measured and predicted phases of these elements, in the same method. Most of those were relaxed by a learned potential and then loosely by DFT, which in a few left the potential's cell as it was.", "In our tests the cohesive energies of 22 transition metals missed by 0.4 eV per atom on average, and a compound carries its elements' errors in proportion.", "The states at the Fermi level are averaged over about 0.1 eV.", "A label such as Rh1 counts that element's sites, in the structure's order.", "The formation energy is relative to bcc W, fcc Rh and fcc Ir.", "Our list of phases has no other structure of this formula, so none was compared."], "structure": {"cell": {"a": 4.696, "b": 5.424, "c": 6.056, "alpha": 77.09, "beta": 75.09, "gamma": 73.12}, "sites": [["W", "1a", 0, 0, 0], ["Rh", "1a", 0.0032, 0.5007, 0.0018], ["Rh", "1a", 0.199, 0.801, 0.5992], ["Rh", "1a", 0.3984, 0.6037, 0.1947], ["Rh", "1a", 0.5999, 0.9011, 0.8021], ["Rh", "1a", 0.8005, 0.7, 0.3985], ["Ir", "1a", 0.1989, 0.2983, 0.6035], ["Ir", "1a", 0.4011, 0.1022, 0.202], ["Ir", "1a", 0.6036, 0.395, 0.8078], ["Ir", "1a", 0.802, 0.1994, 0.4052]], "relaxed_in": "r²SCAN", "before_relaxation": {"source": "a calculated one from the Alexandria database", "space_group": "P1", "cell": {"a": 4.738, "b": 5.467, "c": 6.119, "alpha": 77.03, "beta": 75.08, "gamma": 73.17}, "sites": [["W", "1a", 0, 0, 0], ["Rh", "1a", 0.0043, 0.4989, 0.0006], ["Rh", "1a", 0.1995, 0.8002, 0.5987], ["Rh", "1a", 0.3996, 0.6017, 0.1947], ["Rh", "1a", 0.6003, 0.9003, 0.8015], ["Rh", "1a", 0.8012, 0.6986, 0.3981], ["Ir", "1a", 0.1997, 0.2973, 0.603], ["Ir", "1a", 0.4016, 0.1011, 0.2016], ["Ir", "1a", 0.6048, 0.3935, 0.8066], ["Ir", "1a", 0.803, 0.1982, 0.4037]]}}, "values": {"formation_energy_eV_per_atom": -0.116, "energy_above_hull_meV_per_atom": 41, "cohesive_energy_eV_per_atom": 6.48, "band_gap_eV": 0.0, "states_at_fermi_level_per_eV_per_atom": 0.96, "unenhanced_sommerfeld_coefficient_mJ_per_K2_per_mol_of_atoms": 2.26, "density_g_per_cm3": 17.31, "volume_Å3_per_atom": 14.08, "magnetic_order": "none", "formation_energy_with_spin_orbit_eV_per_atom": -0.122, "band_gap_with_spin_orbit_eV": 0.0, "states_at_fermi_level_with_spin_orbit_per_eV_per_atom": 0.96, "dimensions_of_bonding": 3, "is_polar": true, "nearest_neighbours_Å": {"Rh–Ir": 2.66, "W–Ir": 2.66, "Ir–Ir": 2.67, "Rh–Rh": 2.67}, "neighbours": {"W": "5 Ir at 2.66 to 2.74 Å and 7 Rh at 2.68 to 2.72 Å [cuboctahedron]", "Rh1 and Rh4": "5 Rh at 2.67 to 2.73 Å, 5 Ir at 2.69 to 2.73 Å and 2 W at 2.70 to 2.72 Å [cuboctahedron]", "Rh2, Rh3 and Rh5": "5 Ir at 2.66 to 2.76 Å, 6 Rh at 2.67 to 2.73 Å and 1 W at 2.68 to 2.71 Å [cuboctahedron]", "Ir1 and Ir4": "5 Ir at 2.69 to 2.74 Å, 1 W at 2.69 to 2.74 Å and 6 Rh at 2.68 to 2.76 Å [cuboctahedron]", "Ir2": "4 Ir (1 at 2.67, 2 at 2.71 and 1 at 2.72 Å), 6 Rh (2 at 2.70, 3 at 2.71 and 1 at 2.72 Å) and 2 W at 2.71 and 2.73 Å [cuboctahedron]", "Ir3": "7 Rh at 2.66 to 2.76 Å, 1 W at 2.66 Å and 4 Ir at 2.67 to 2.74 Å [cuboctahedron]"}, "lowest_mixture_of_other_formulas": [{"formula": "Rh2Ir", "space_group": "Immm", "share_of_atoms": 0.493, "formation_energy_eV_per_atom": -0.025, "structure_is_from": "Alexandria"}, {"formula": "WIr3", "space_group": "P6_3/mmc", "share_of_atoms": 0.314, "formation_energy_eV_per_atom": -0.367, "structure_is_from": "the Materials Project"}, {"formula": "WRh8", "space_group": "I4/mmm", "share_of_atoms": 0.193, "formation_energy_eV_per_atom": -0.15, "structure_is_from": "Alexandria"}], "energy_above_that_mixture_meV_per_atom": 41}, "notes_on_the_results": {"notes": ["No lower state came from starting with parallel or opposed spins."]}, "run_times": {"relaxation_and_ground_state": ["The learned potential PET-MAD, first guess at the structure, which DFT may not use (10 atoms): 15 s on 4 vCPUs (AMD EPYC).", "r²SCAN single point (10 atoms, 80 k-points, spin-polarised): 71 s on 4 vCPUs (Intel Xeon).", "r²SCAN single point, 23 runs (10 atoms): from 12 s (240 k-points, light settings) to 39 s (240 k-points, spin-polarised, light settings) on 16 vCPUs, summing to 8.7 min.", "r²SCAN relaxation, 2 runs (10 atoms): 21 s (288 k-points, 5 steps) and 34 s (616 k-points, 4 steps) on 16 vCPUs (AMD EPYC).", "r²SCAN single point with band energies (10 atoms, 324 k-points, bands at 799 k-points): 30 s on 16 vCPUs (AMD EPYC).", "r²SCAN single point with density of states (10 atoms, 140 k-points, 1,120-point k-mesh for the density of states): 19 s on 16 vCPUs (AMD EPYC).", "r²SCAN+SOC single point with density of states (10 atoms, 140 k-points, 1,120-point k-mesh for the density of states): 2.9 min on 16 vCPUs (Intel Xeon).", "Together these used 3.7 vCPU-hours."]}}